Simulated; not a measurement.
{"formula": "RuPSe", "space_group": "P2_1/c", "property": "point defect", "of": {"defect": "interstitial H"}, "method": {"name": "r²SCAN supercell at one k-point, searched from several starting structures in PBEsol, corrected for its size, and set against HSE06's band edges", "program": "VASP 6.6.1, with our DFT code for the band edges and the permittivity, and pydefect 0.10.1 for the correction", "known_error": "Hydrogen's levels were 0.07 eV from measured ones on average in eight semiconductors; formation energies were 0.5 eV off for Schottky and Frenkel pairs, nearly all in halides, and a like calculation of neutral oxygen vacancies was 0.8 eV off."}, "notes": ["Charges from +1 to −1 were calculated, in a supercell of 72 atoms whose images lie 11.2 Å apart. There, at one mean-value k-point, away from Γ, VASP relaxed 14 defect structures with PBEsol, and then, with r²SCAN, the best at each charge that the defect held. A relaxation stops, often at its first step in the second functional, once it is predicted to gain under 4 meV more in the first or 8 meV in the second, and that gain is counted. One that runs out of steps may have up to 50 meV left. The size correction (after Kumagai and Oba) uses a static permittivity of 26 to 27 by axis.", "H₂ is taken as no richer than at 1000 K and 1 bar, and all else is at 0 K."], "caution": "Some of these results are doubtful; see the notes after them.", "values": {"host_band_gap_eV": 0.82, "stable_charges": [1, -1], "further_charges_may_be_stable": true, "transition_levels": [{"charges": "+1/-1", "above_valence_band_eV": 0.76, "below_conduction_band_eV": 0.05}], "formation_energy_with_fermi_level_at_valence_band_top_eV": {"+1": 1.07, "0": 1.84, "-1": 2.59}, "formation_energy_with_fermi_level_in_mid_gap_eV": 1.48, "growth_for_these_energies": {"favours_the_defect": "most", "chemical_potentials_from_elements_at_0_K_eV": {"H": -0.71}, "in_equilibrium_with": ["H₂ gas at 1000 K and 1 bar"]}}, "structure": {"cell": {"a": 5.937, "b": 5.948, "c": 6.016, "beta": 112.01}, "sites": [["Ru", "4e", 0.2355, 0.0098, 0.2102], ["P", "4e", 0.3553, 0.1282, 0.6203], ["Se", "4e", 0.1657, 0.6234, 0.308]], "relaxed_in": "r²SCAN", "starting_structure": "a calculated one from the Materials Project"}, "ground_state": {"method": "r²SCAN", "program": "our DFT code", "energy_above_hull_meV_per_atom": 157, "magnetic_order": "none"}, "notes_on_the_results": {"notes": ["Aligned by the mean electrostatic potential, HSE06's valence-band top lies 0.39 eV below r²SCAN's, and its conduction-band bottom 0.09 eV above r²SCAN's, whose gap is 0.34 eV with the supercell's settings. Unless it is said below, a deep level stays put while those edges move, so its depth changes by that edge's shift.", "The level (+1/−1) takes more than one electron at once, but there the charge 0 lies 0.01 eV higher, so near that a negative U isn't shown.", "At a charge of +1, it has 1 Ru at 1.58 Å and 1 P at 1.67 Å. At a charge of −1, it has 1 Ru at 1.60 Å and 1 P at 1.77 Å.", "The level (+1/−1) lies so near the conduction-band bottom that the charge −1 may not be stable. Only its likeliest places were calculated, so a lower one may have been missed. Only the nearest neighbours are listed, so longer bonds may be left out.", "The remaining notes are on the crystal's structure and ground state.", "The crystal lies 157 meV per atom above another structure of this formula, one from our own calculations in space group P2_1/c too but with its atoms arranged differently.", "In r²SCAN, a gap as narrow as this crystal's is often half the real one, or less."]}, "run_times": {"this_property": ["Our DFT code, r²SCAN single point (12 atoms, 48 k-points): 6 s on 4 vCPUs (Intel Xeon 6975P-C).", "Our DFT code, HSE06 single point with band energies (12 atoms, 80 k-points, bands at 3 k-points): 2.1 min on 16 vCPUs (AMD EPYC).", "Our DFT code, HSE06 single point (12 atoms, 80 k-points): 64 s on 16 vCPUs (AMD EPYC).", "Our DFT code, r²SCAN single point with band energies (12 atoms, 96 k-points, bands at 4 k-points): 13 s on 4 vCPUs (AMD EPYC).", "Our DFT code, r²SCAN DFPT Γ-point phonons, permittivity and Born charges with their ground state (12 atoms, 120 k-points, further k-points of its own for the field's response): 1.9 min on 16 vCPUs (AMD EPYC).", "pydefect, finite-size charge corrections, 14 runs: 2 to 3 s each on 4 vCPUs (AMD EPYC), summing to 35 s.", "Its runs, timed or not, include those on the perfect crystal, and any on an element, but not those behind its hull of competing phases."]}}